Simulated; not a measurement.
{"formula": "In2GaF5", "space_group": "C2/c", "property": "point defect", "of": {"defect": "Si on Ga's site"}, "method": {"name": "r²SCAN+rVV10 supercell at one k-point, searched from several starting structures in PBEsol, corrected for its size, and set against HSE06's band edges", "program": "VASP 6.6.1, with our DFT code for the band edges and the permittivity, and pydefect 0.10.1 for the correction"}, "notes": ["Charges from +1 to −3 were calculated, in a supercell of 80 atoms whose images lie 10.8 Å apart. There, at one mean-value k-point, away from Γ, VASP relaxed 20 defect structures with PBEsol, and then, with r²SCAN+rVV10, the best at each charge that the defect held. A relaxation stops, often at its first step in the second functional, once it is predicted to gain under 4 meV more in the first or 8 meV in the second, and that gain is counted. One that runs out of steps may have up to 50 meV left. The size correction (after Kumagai and Oba) uses a static permittivity of 12 to 40 by axis.", "Only the nearest neighbours are listed, so longer bonds may be left out.", "The remaining notes are on the crystal's structure and ground state.", "The gap of a halide in r²SCAN+rVV10 is typically 25 to 35% too narrow, by our tests."], "caution": "Some of these results are doubtful; see the notes after them.", "values": {"stable_charges": null, "transition_levels": null, "formation_energy_with_fermi_level_at_valence_band_top_eV": null, "formation_energy_with_fermi_level_in_mid_gap_eV": null}, "structure": {"cell": {"a": 17.785, "b": 4.967, "c": 7.229, "beta": 123.61}, "sites": [["In", "8f", 0.1591, 0.5361, 0.5122], ["Ga", "4a", 0, 0, 0], ["F", "4e", 0, 0.8447, 0.25], ["F", "8f", 0.062, 0.3107, 0.1622], ["F", "8f", 0.111, 0.1574, 0.6039]], "relaxed_in": "r²SCAN+rVV10", "starting_structure": "a calculated one from the Alexandria database"}, "ground_state": {"method": "r²SCAN+rVV10", "program": "our DFT code", "energy_above_hull_meV_per_atom": 35, "magnetic_order": "none"}, "notes_on_the_results": {"notes": ["The band edges are HSE06's, by our DFT code, 2.9 eV apart. Aligned by the mean electrostatic potential, HSE06's valence-band top lies 0.22 eV below r²SCAN+rVV10's, and its conduction-band bottom 0.29 eV above r²SCAN+rVV10's, whose gap is 2.39 eV with the supercell's settings. Unless it is said below, a deep level stays put while those edges move, so its depth changes by that edge's shift.", "The defect's levels aren't settled, since at a charge of −1, −2 and −3 the whole cell rearranged. Started from the same rearrangement, the perfect supercell gains nothing that matters in PBEsol, so the rearrangement is the defect's own, and reaches too far for this cell.", "The study goes on without counting those runs of the defect, so none of the numbers below is settled. That leaves no calculated state at a charge of −2, though one there may be stable. It may lie far lower, so any formation energy below may be far too high, and any charge beyond those that were calculated is a guess. As the Fermi level rises through the gap, the defect's charge goes from +1 to 0. (+1/0) lies 2.10 eV above the valence-band top and 0.81 eV below the conduction-band bottom: its electron traps itself on a pair of In that were 4.10 Å apart. That comes from the closed shell's own orbital, counted from the band edge, which avoids the self-interaction that spreads such a carrier. This level moves with that edge, so HSE06's shift is no part of its depth. In our tests an electron that spreads this far over its neighbours came out up to 1 eV deeper than in HSE06, where that charge often wasn't stable. A missing state could only deepen the donor level.", "At a charge of +1, it has 6 F at 1.67 to 1.76 Å, where Ga had 6 F at 1.85 to 1.96 Å. At a charge of 0 the defect has the trapped electron. It is shared by two In, which close from 4.10 to 3.23 Å and hold 28% of its orbital each.", "Formation energy, not settled: 0.36 eV with the Fermi level in mid-gap (−1.09 eV at the valence-band top and 1.01 eV at the conduction-band bottom), under the conditions of growth that favour the defect most, with chemical potentials, counted from the elements at 0 K, of −2.24 eV for Si and −0.39 eV for Ga, in equilibrium with elemental In, solid InGaF₆ from Alexandria and solid In₂SiF₆ (structure by analogy). Where the energy is below zero, the defect would form until it had moved the Fermi level. These energies put the crystal 35 meV per atom above its competing phases of other formulas, so it is taken as level with them, which narrows the chemical potentials' range or fixes them.", "At a charge of 0 the defect can capture a hole from the valence-band top, which frees 2.10 eV. Its luminescence isn't settled, since its levels aren't, so these numbers are only for information. The atoms then move, by 10.7 amu^½ Å in mass-weighted distance, and give 0.71 eV to phonons, so the emission peaks at 1.39 eV. Of that relaxation, 0.30 eV is the correction for the cell's size, mostly for the ions' polarisation beyond it. The motion and its forces are only those within the cell. By the forces that set off that motion, the phonons' mean energy is 18 meV, and so the Huang–Rhys factor is 39. That makes the band 0.27 eV wide at half its height in the cold, and 0.46 eV at 300 K. The two states' parabolas cross 0.68 eV up, which is the classical barrier to capture without light. Any error in HSE06's gap passes into these energies.", "At a charge of −1, −2 and −3 at least one starting structure didn't settle, or rearranged the whole cell, and is left out.", "These further numbers aren't settled. States at a charge of −1, −2 and −3 aren't counted, since the whole cell rearranged. If they are counted, then by r²SCAN+rVV10's own states, at +1, 0, −1, −2 and −3, without the trapped one, (+1/−1) lies 0.68 eV below the conduction-band bottom, (−1/−3) lies 0.60 eV below the conduction-band bottom and the uncounted state at a charge of −2 misses being stable by 1.26 eV.", "The remaining notes are on the crystal's structure and ground state.", "The crystal's relaxation moved far from the starting structure."], "on_the_method": {"known_error": "Twenty donors' levels were 0.15 eV from measured ones on average, but the seven deeper than 0.1 eV were 0.4 off and the worst 1.4; formation energies were 0.5 eV off for Schottky and Frenkel pairs, nearly all in halides, and a like calculation of neutral oxygen vacancies was 0.8 eV off."}}, "run_times": {"this_property": ["Our DFT code, r²SCAN single point (16 atoms, 50 k-points): 10 s on 4 vCPUs (AMD EPYC).", "Our DFT code, r²SCAN single point (16 atoms, 160 k-points): 9 s on 16 vCPUs (AMD EPYC).", "Our DFT code, r²SCAN single point with band energies (16 atoms, 50 k-points, bands at 102 k-points): 12 s on 16 vCPUs (AMD EPYC).", "Our DFT code, r²SCAN single point with band energies, 2 runs (16 atoms, 50 k-points): 13 s (bands at 17 k-points) and 16 s (bands at 31 k-points) on 4 vCPUs (AMD EPYC).", "Our DFT code, HSE06 single point with band energies (16 atoms, 50 k-points, bands at 4 k-points): 2.8 min on 16 vCPUs (AMD EPYC).", "Our DFT code, r²SCAN single point with band energies (16 atoms, 72 k-points, bands at 4 k-points): 13 s on 4 vCPUs (AMD EPYC).", "Our DFT code, r²SCAN DFPT Γ-point phonons, permittivity and Born charges with their ground state (16 atoms, 72 k-points, further k-points of its own for the field's response): 65 s on 16 vCPUs (AMD EPYC).", "pydefect, finite-size charge corrections, 30 runs: 2 to 4 s each on 4 vCPUs, summing to 84 s.", "Its runs, timed or not, include those on the perfect crystal, and any on an element, but not those behind its hull of competing phases."]}}